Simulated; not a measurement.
{"material": "amorphous Si₆₂N₃₂H₆ at 2.383 g/cm³", "nominal_atomic_percent": {"H": 6.0, "N": 32.0, "Si": 62.0}, "how_its_cells_were_made": "Learned potentials (NEPs) cooled 6 melts of about 105 atoms (starting temperature 3400 to 3700 K) at 7.4 to 33 K/ps, at the stated density. Of several coolings of each, the amorphous one of lowest energy was annealed by the learned potential PET-MAD. The amorphous ones were 6 from NEP89. VASP, in r²SCAN+rVV10 without spin, then relaxed each glass's atoms at 0 K. Springs hindered gas molecules from forming while it was hot. The density is an input. So fast a quench leaves far more dangling bonds than a real film has, and the composition may really crystallise or unmix.", "cell": "Number 5 of 6. One cell's values scatter about the glass's.", "atoms_in_the_cell": {"H": 7, "N": 33, "Si": 65}, "structure": {"method": "A learned potential's quench, last relaxed in r²SCAN+rVV10 by our DFT code.", "cubic_cell_side_angstrom": 11.694, "positions_angstrom": {"H": [[9.72, 0.4, 1.79], [10.17, 2.79, 4.39], [7.67, 1.34, 4.63], [6.35, 1.15, 2.55], [1.9, 1.96, 3.51], [6.74, 3.26, 3.1], [7.51, 2.91, 5.12]], "N": [[3.92, 9.36, 4.99], [2.51, 9.53, 2.55], [5.3, 5.24, 2.14], [6.93, 7.26, 3.47], [3.69, 4.36, 6.62], [3.77, 0.53, 2.35], [1.15, 7.09, 3.22], [11.1, 5.23, 4.89], [5.32, 0.04, 4.65], [6.76, 9.47, 5.27], [4.38, 2.66, 4.26], [0.06, 10.55, 11.69], [9.39, 11.51, 1.03], [9.58, 8.76, 0.55], [2.95, 4.89, 3.82], [4.77, 10.58, 7.25], [0.59, 7.76, 0.21], [9.79, 7.22, 3.62], [2.46, 5.79, 1.11], [3.97, 7.25, 3.37], [4.78, 1.75, 6.8], [6.45, 4.05, 7.1], [1.15, 9.23, 5.01], [4.68, 3.11, 9.14], [11.38, 9.27, 2.49], [8.54, 9.63, 2.99], [3.33, 3.23, 1.7], [7.13, 1.98, 5.19], [2.54, 6.93, 5.82], [8.35, 5.11, 2.28], [8.26, 5.52, 5.18], [5.5, 5.37, 4.89], [11.21, 5.68, 1.88]], "Si": [[11.21, 6.21, 3.52], [2.1, 1.51, 10.52], [0.72, 7.87, 10.07], [9.11, 10.05, 9.73], [7.03, 9.01, 3.58], [11.59, 4.28, 9.1], [3.16, 5.96, 7.19], [8.13, 4.41, 10.04], [3.69, 9.32, 7.97], [10.16, 3.87, 10.96], [9.94, 4.1, 7.42], [9.8, 5.86, 5.99], [4.32, 1.42, 9.73], [1.73, 11.07, 11.43], [4.72, 7.25, 8.38], [3.55, 4.85, 2.15], [3.96, 8.96, 3.32], [3.28, 2.06, 2.98], [11.27, 9.07, 0.77], [11.04, 11.62, 6.67], [7.85, 9.21, 6.65], [0.97, 6.55, 1.41], [5.37, 0.08, 2.9], [8.55, 10.04, 1.27], [8.3, 6.7, 9.57], [5.46, 6.37, 3.46], [3.23, 10.77, 1.48], [0.49, 1.98, 8.79], [5.54, 9.72, 1.9], [6.93, 7.3, 7.71], [8.32, 6.26, 3.61], [4.04, 0.43, 7.66], [10.02, 8.07, 6.78], [5.23, 10.29, 5.58], [0.75, 1.81, 6.28], [8.59, 7.37, 0.12], [7.82, 3.39, 8.01], [1.59, 5.87, 9.11], [6.8, 4.21, 1.98], [5.15, 3.98, 10.59], [10.99, 3.51, 5.41], [3.23, 3.15, 11.68], [4.87, 3.36, 7.47], [11.19, 9.61, 5.53], [10.3, 11.43, 11.24], [4.13, 4.25, 4.92], [2.61, 6.51, 4.16], [6.77, 5.47, 6.09], [10.03, 8.97, 3.57], [8.86, 11.14, 7.67], [9.65, 5.39, 1.07], [5.45, 1.63, 5.21], [7.08, 10.16, 11.05], [1.96, 9.87, 9.45], [8.04, 1.26, 8.86], [4.92, 6.41, 10.56], [1.13, 8.97, 3.31], [1.54, 11.61, 7.79], [10.21, 8.02, 9.12], [2.59, 8.74, 5.93], [7.0, 3.06, 11.63], [10.15, 1.68, 10.04], [6.25, 8.06, 0.19], [2.85, 5.42, 11.09], [6.49, 0.84, 10.65]]}}, "density": {"method": "It's an input.", "g_per_cm3": 2.38}, "pressure": {"method": "The static pressure at that density, in r²SCAN+rVV10 by our DFT code.", "known_error": "It was within 1.5 GPa of VASP's in 19 films. It depends on the quench, and isn't a prediction of a deposited film's stress.", "gpa": -1.1}, "thermal_conductivity": {"method": "Calculated by the harmonic theory of Allen and Feldman, in r²SCAN+rVV10 without spin, by our plane-wave PAW DFT code. That relaxed the cell's atoms again at its volume, to 0.003 eV/Å, and found its force constants by perturbation theory, at 500 eV and the k-point (¼, ¼, ¼). They were interpolated to 4×4×4 wavevectors. The long-ranged forces of the Born charges are left out in this cell, where the filled and empty levels at that k-point, which may be a defect's, lie within 0.5 eV, and the levels there are smeared by 0.05 eV. A mode's diffusivity sums its couplings to the others by the heat flux, and we gave that sum's delta function a Gaussian's standard deviation of 1.3 meV, which is four spacings of the lower half of the modes. The modes have Bose–Einstein statistics, and the structure is frozen at every temperature. Anharmonicity, the long free paths of sound waves, any electrons' heat and a film's interfaces are left out.", "known_error": "It failed its check, and can read far too low. For 17 films of silicon nitride, silicon and carbon at room temperature, it gave a median 0.7 of the measured value, and 0.4 to 1.0 for eight in ten. It told them apart no better than one constant does. Hydrogenated silicon came out at a third of the measured value, and a bulk diamond-like carbon at under a tenth. Three carbon films read 0.8 to 1.5 at room temperature, and 0.4 to 0.9 at 100 K.", "cautions": ["Some of these results are doubtful; see the notes after them."], "at_300_k_w_per_m_k": 0.778, "along_x_y_and_z_at_300_k_w_per_m_k": [0.775, 0.849, 0.709], "by_temperature_w_per_m_k": {"100 K": 0.383, "150 K": 0.55, "200 K": 0.659, "250 K": 0.73, "300 K": 0.778, "400 K": 0.835, "500 K": 0.866, "600 K": 0.884}, "notes_on_the_results": {"cautions": ["In this cell, halving or doubling the Gaussian changes the value at 100 K by 14%."]}}, "run_times": ["r²SCAN+rVV10 relaxation, perturbation theory and Allen–Feldman sums in our DFT code (105 atoms): 678 s on 16 vCPUs (AMD EPYC)."]}